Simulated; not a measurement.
{"formula": "Mg2InTaN4", "space_group": "I-42m", "property": "Raman spectrum", "method": {"name": "harmonic modes at Γ, from force constants, Born charges and Raman tensors by perturbation theory in r²SCAN, with Placzek's formula for a powder's areas at 532 nm and 300 K, off resonance", "program": "The DFT code, with our own scripts for the modes, their symmetries and their areas", "known_error": "In our tests on 40 insulators, half of 110 measured Raman lines were met within 1.4%, and nine in ten within 7%; the line of largest area was the one that is measured strongest in 8 of 10 crystals (whose spectra we took from memory), and no efficiency was set against a measured one."}, "notes": ["Strongest means of largest area. Widths aren't calculated, and a narrow line may stand taller.", "Only a few kinds of bond are examined in naming a mode's motion, so it may also stretch others.", "Polar modes are given at their transverse frequencies, with only the Raman area that is scattered within about 15 cm⁻¹ of those. Their longitudinal and oblique waves scatter at other frequencies, and are left out of the lines, the total and the shares.", "Stability away from Γ wasn't calculated.", "The values leave out spin–orbit coupling.", "The remaining notes are on the crystal's structure and ground state.", "The gap in r²SCAN is typically 20 to 30% too narrow, by our tests."], "caution": "Some of these results are doubtful; see the notes after them.", "structure": {"cell": {"a": 4.803, "c": 9.515}, "sites": [["Mg", "4d", 0, 0.5, 0.25], ["In", "2a", 0, 0, 0], ["Ta", "2b", 0, 0, 0.5], ["N", "8i", 0.2306, 0.2306, 0.3781]], "relaxed_in": "r²SCAN", "starting_structure": "a calculated one from the Alexandria database"}, "values": {"lines_allowed_by_symmetry": 14, "strongest_line_cm-1": 563, "strongest_line_percent_of_area": 34, "strongest_line_efficiency_1e-9_per_cm_per_sr": 240, "total_efficiency_1e-9_per_cm_per_sr": 700, "lines": [{"frequency_cm-1": 145, "symmetry": "B2", "area_percent_of_strongest": 6, "kinetic_energy_and_motion": "In 63%, Ta 35%"}, {"frequency_cm-1": 174, "symmetry": "E", "area_percent_of_strongest": 27, "kinetic_energy_and_motion": "In 64%, Ta 15%"}, {"frequency_cm-1": 235, "symmetry": "E", "area_percent_of_strongest": "<1", "kinetic_energy_and_motion": "Mg 52%, Ta 31%, N 17%"}, {"frequency_cm-1": 297, "symmetry": "B1", "area_percent_of_strongest": 2, "kinetic_energy_and_motion": "Mg 89%"}, {"frequency_cm-1": 344, "symmetry": "E", "area_percent_of_strongest": "<1", "kinetic_energy_and_motion": "Mg 92%"}, {"frequency_cm-1": 355, "symmetry": "B2", "area_percent_of_strongest": 27, "kinetic_energy_and_motion": "Mg 76%"}, {"frequency_cm-1": 477, "symmetry": "E", "area_percent_of_strongest": 23, "kinetic_energy_and_motion": "N 89%"}, {"frequency_cm-1": 479, "symmetry": "E", "area_percent_of_strongest": 13, "kinetic_energy_and_motion": "N 73%, Mg 27%"}, {"frequency_cm-1": 489, "symmetry": "B2", "area_percent_of_strongest": 14, "kinetic_energy_and_motion": "N 84%"}, {"frequency_cm-1": 542, "symmetry": "B1", "area_percent_of_strongest": 14, "kinetic_energy_and_motion": "N 89%"}, {"frequency_cm-1": 563, "symmetry": "A1", "area_percent_of_strongest": 100, "kinetic_energy_and_motion": "N 100%"}, {"frequency_cm-1": 644, "symmetry": "E", "area_percent_of_strongest": 11, "kinetic_energy_and_motion": "N 92%; stretches Ta–N"}, {"frequency_cm-1": 667, "symmetry": "B2", "area_percent_of_strongest": 11, "kinetic_energy_and_motion": "N 93%; stretches Ta–N"}, {"frequency_cm-1": 817, "symmetry": "A1", "area_percent_of_strongest": 46, "kinetic_energy_and_motion": "N 100%; stretches Ta–N"}], "optical_modes_by_where_symmetry_allows_them": {"Raman": "2A1 + 2B1", "Raman and infrared": "4B2 + 6E", "neither Raman nor infrared": "A2"}, "mean_electronic_permittivity": 5.28}, "ground_state": {"method": "r²SCAN", "program": "dft", "energy_above_hull_meV_per_atom": 66, "magnetic_order": "none"}, "notes_on_the_results": {"notes": ["In the vibration at 563 cm⁻¹, with the largest move of an atom taken as 0.1 Å, the first-order changes of length include +0.04 Å for Mg–N (2.09 Å long) and −0.09 Å for In–N (2.17 Å long).", "With a least direct gap of only 2.95 eV in r²SCAN, the Raman strengths are rough, and in our test a gap of 1.2 eV gave ZnO the wrong strongest line. They grow fast as a gap narrows, so any error in the gap shows in them, and a laser of 2.33 eV that is near the real gap, or above it, gives other strengths, by resonance."]}, "run_times": {"this_property": ["r²SCAN DFPT Γ-point phonons, permittivity and Born charges with their ground state (8 atoms, 128 k-points, further k-points of its own for the field's response): 28 s on 16 vCPUs (Intel Xeon).", "r²SCAN DFPT Raman tensors and χ⁽²⁾ with their ground state (8 atoms, 5×5×5 k-mesh, further k-points of its own for the field's response): 37 s on 16 vCPUs (Intel Xeon).", "Together these used 17 vCPU-minutes."]}}